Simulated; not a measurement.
{"formula": "NpGeI6", "space_group": "C2/m", "property": "band gap", "method": {"name": "HSE06, without phonons or spin–orbit coupling", "program": "dft", "known_error": "We have no test on such magnets, and in our tests on four magnetic dioxides of actinides HSE06 missed the measured gap by 0.3 eV on average."}, "notes": ["Whether the gap is direct is judged in the zone of the magnetic cell, which is twice as large as the crystal's primitive cell and folds its bands.", "Spin–orbit coupling, which is left out, splits a partly filled f shell, and may change this gap markedly.", "The remaining notes are on the crystal's structure and ground state.", "A partly filled 5f shell has several states in r²SCAN, and a calculation can end in one that is up to 0.1 eV per atom above the lowest, with another gap and another ranking of the magnetic orders.", "The ground state's moments on neptunium are the spins alone, without the orbital moments that spin–orbit coupling brings. The real moments on neptunium, and their order, may be quite different, or they may vanish.", "r²SCAN puts the filled 5f levels of neptunium too high and the empty ones too low, so the real gap may be much wider than r²SCAN's, as it was by 1.5 to 2 eV in our tests of three dioxides.", "r²SCAN+rVV10 can choose the wrong magnetic order, or give one to a crystal that really has none."], "caution": "The crystal's structure or ground state is in some doubt; see the notes after the results.", "values": {"band_gap_eV": 1.42, "gap_type": "indirect", "least_direct_gap_eV": 1.57, "band_gap_with_spin_orbit_eV": null}, "structure": {"cell": {"a": 7.353, "b": 12.638, "c": 7.348, "beta": 108.21}, "sites": [["Np", "2a", 0, 0, 0], ["Ge", "2d", 0, 0.5, 0.5], ["I", "4i", 0.2504, 0, 0.7515], ["I", "8j", 0.2511, 0.164, 0.2523]], "relaxed_in": "r²SCAN+rVV10", "starting_structure": "a calculated one from the Alexandria database"}, "ground_state": {"method": "r²SCAN+rVV10", "program": "dft", "energy_above_hull_meV_per_atom": 81, "band_gap_eV": 0.76, "band_gap_with_spin_orbit_eV": 0.79, "magnetic_order": "antiferromagnetic"}, "notes_on_the_results": {"notes": ["HSE06 with spin–orbit coupling isn't set up here for magnets. The change that the coupling makes in r²SCAN+rVV10 would leave a gap of 1.45 eV, but what it does to this partly filled shell there needn't hold in HSE06.", "The remaining notes are on the crystal's structure and ground state.", "The ground state's band edges weren't searched for again with spin–orbit coupling, so its gap with that may be too wide."]}, "run_times": {"this_property": ["HSE06 single point with band energies, 2 runs (16 atoms, 12 k-points, bands at 6 k-points, spin-polarised): 5.5 to 15 min each on 32 vCPUs.", "PBEsol+U single point, 2 runs (16 atoms, 4 k-points, spin-polarised): 24 s to 5.0 min each on 4 vCPUs (Intel Xeon).", "PBEsol+U search for the lowest filling of the orbitals (16 atoms, 4 k-points, spin-polarised, light settings): 10 min on 4 vCPUs (Intel Xeon).", "Together these used 12 vCPU-hours."]}}